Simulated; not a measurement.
{"formula": "C10H4F2", "space_group": "P2_1/c", "property": "effective masses", "method": {"name": "r²SCAN+rVV10 without spin–orbit coupling or phonons, as the bare bands' conductivity masses, averaged over each edge's carriers at 300 K", "program": "The DFT code and BoltzTraP2 26.3.1"}, "notes": ["A carrier's mass is the harmonic mean over directions.", "The distance to the next band is the least at one k-point, among the states within 0.1 eV of the edge.", "The remaining notes are on the crystal's structure and ground state.", "In a crystal of molecules, the gap in r²SCAN+rVV10 was typically 35 to 45% narrower than by G₀W₀ in our tests."], "caution": "Some of these results are doubtful; see the notes after them.", "values": {"electron_mass_mₑ": 2.0, "electron_masses_by_direction_mₑ": {"at 28° from [101]": 1.1, "at 36° from a": 3.3, "along b": 3.7}, "electron_density_of_states_mass_mₑ": 2.1, "effective_density_of_conduction_states_at_300_K_per_cm3": 7.7e+19, "conduction_bottom_at": "Γ", "distance_to_the_next_conduction_band_eV": 0.03, "hole_mass_mₑ": 8.1, "hole_masses_by_direction_mₑ": {"at 2° from a": 3.7, "at 2° from the normal to the ab plane": 16, "along b": 25}, "hole_density_of_states_mass_mₑ": 7.6, "effective_density_of_valence_states_at_300_K_per_cm3": 5.3e+20, "valence_top_at": "Γ", "distance_to_the_next_valence_band_eV": 0.0}, "structure": {"cell": {"a": 3.73, "b": 5.765, "c": 16.059, "beta": 95.36}, "sites": [["C", "4e", 0.01, 0.0515, 0.4174], ["C", "4e", 0.1534, 0.2082, 0.476], ["C", "4e", 0.1474, 0.1583, 0.5613], ["C", "4e", 0.2991, 0.1896, 0.124], ["C", "4e", 0.4331, 0.0607, 0.1774], ["H", "4e", 0.2726, 0.133, 0.9554], ["H", "4e", 0.4506, 0.0546, 0.7756], ["F", "4e", 0.0221, 0.1006, 0.336]], "relaxed_in": "r²SCAN+rVV10", "starting_structure": "a measured one from the Crystallography Open Database"}, "ground_state": {"method": "r²SCAN+rVV10", "program": "dft", "energy_above_hull_meV_per_atom": 516, "magnetic_order": "none"}, "notes_on_the_results": {"notes": ["The remaining notes are on the crystal's structure and ground state.", "Its volume ends 6% smaller than in the measured structure from which it began. The calculation leaves out thermal and zero-point expansion."], "on_the_method": {"known_error": "We have no test on crystals of molecules or on bands as narrow as its holes', whose masses depend strongly on the functional, and whose real carriers often hop as small polarons."}}, "run_times": {"this_property": ["r²SCAN+rVV10 single point with band energies, 6 runs (32 atoms, 30 k-points): from 6 s (bands at 54 k-points) to 41 s (bands at 207 k-points) on 16 vCPUs, summing to 2.4 min.", "BoltzTraP2, band interpolation and Boltzmann transport (32 atoms, 4 bands, 536 irreducible k-points): 18 s on 4 vCPUs (AMD EPYC).", "Together these used 39 vCPU-minutes."]}}